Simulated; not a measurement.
{"formula": "Na3LaMn3O3(AsO4)3", "space_group": "P6_3/m", "property": "orbital make-up of the electronic states", "method": {"name": "r²SCAN+U (U = 1.7 eV on Mn), with Löwdin's projections of the states", "program": "our DFT code", "known_error": "In our tests on eleven compounds of Cr to Ni, VASP's U, which acts on other orbitals than our DFT code's, gave the d states 1 to 9 points more of the valence edge, in one made the lowest empty state another band's, and moved the d states' centre up by up to 0.4 eV and the anion's p down by up to 0.6 in the five where those were compared, while another choice of orbitals often changes a share by 10 to 60% of itself."}, "notes": ["Our DFT code projects the states on free atoms' orbitals, made orthogonal by Löwdin's method, and our own script averages over energy, so counts and shares are approximate.", "A shell's centre is the mean energy of the middle 80% of its filled states, over all its element's atoms, and its marks are the means around their 10% and 90% points. Its count includes its share of the bonds, so a formally empty shell has one too.", "What a shell has below the lowest energy that is counted, as in the 2s bands of N, O and F, is left out, so its count can be short.", "Energies are from the valence-band top, and states are counted down to −12 eV, or −17 for As 4s. A shell may have gaps between its marks, so its centre is a mean and needn't be a level. Weight in a distant band can pull a mark far out, and the centre too.", "The U lowers the filled states of the shell that it acts on and raises the empty ones, so these figures depend on its size.", "The shares of the highest filled and the lowest empty state are means over any states that are degenerate with them. Those within 0.3 eV can differ, since a flatter band nearby can outweigh that state.", "The rest of the states lies in shells that aren't named, such as most elements' outer s, or in no orbital, as between the atoms. Most metals' empty p shells aren't projected on, so their neighbours' counts and shares take in part of that weight.", "The d shell of La is wide enough to take in part of the neighbours' states, so its weight in the filled states can be too high.", "The f shell of La is empty in the free atom, so its count is mixed in from other states, and its weight in the filled states depends much on the projection.", "The remaining notes are on the crystal's structure and ground state.", "In our tests on oxides, the gap in r²SCAN with a U missed measured ones by 0.5 eV on average, and was about as often too wide as too narrow.", "r²SCAN+U can choose the wrong magnetic order, or give one to a crystal that really has none."], "caution": "The crystal's structure or ground state is in some doubt; see the notes after the results.", "structure": {"cell": {"a": 11.192, "c": 6.071}, "sites": [["Na", "6h", 0.0981, 0.2591, 0.25], ["La", "2c", "1/3", "2/3", 0.25], ["Mn", "6g", 0.5, 0, 0], ["As", "6h", 0.395, 0.2137, 0.25], ["O", "6h", 0.0846, 0.611, 0.25], ["O", "6h", 0.2257, 0.1506, 0.25], ["O", "6h", 0.4192, 0.0764, 0.25], ["O", "12i", 0.1678, 0.4767, 0.5215]], "relaxed_in": "r²SCAN+U (U = 1.7 eV on Mn)", "starting_structure": "a measured one from the Crystallography Open Database"}, "values": {"filled_shells": {"La 5d": {"electrons_per_atom": 1.1, "centre_eV": -4.19, "lower_mark_eV": -7.2, "upper_mark_eV": -1.8}, "La 4f": {"electrons_per_atom": 0.2, "centre_eV": -3.14, "lower_mark_eV": -6.0, "upper_mark_eV": -1.4}, "Mn 3d": {"electrons_per_atom": 4.9, "centre_eV": -3.59, "lower_mark_eV": -5.9, "upper_mark_eV": -0.9}, "As 4s": {"electrons_per_atom": 0.5, "centre_eV": -9.59, "lower_mark_eV": -9.8, "upper_mark_eV": -7.9}, "As 4p": {"electrons_per_atom": 1.2, "centre_eV": -5.94, "lower_mark_eV": -6.9, "upper_mark_eV": -3.5}, "O 2p": {"electrons_per_atom": 5.0, "centre_eV": -3.56, "lower_mark_eV": -6.7, "upper_mark_eV": -1.7}}, "shares_within_0.3_eV_of_the_valence_band_top_percent": {"O 2p": 50, "Mn 3d": 45, "As 4p": 1, "the rest": 4}, "shares_within_0.3_eV_of_the_conduction_band_bottom_percent": {"Mn 3d": 52, "O 2p": 36, "La 5d": 1, "As 4s": 1, "As 4p": 1, "the rest": 9}, "shares_of_the_highest_filled_state_percent": {"O 2p": 53, "Mn 3d": 43, "As 4p": 1, "the rest": 2}, "shares_of_the_lowest_empty_state_percent": {"Mn 3d": 53, "O 2p": 34, "As 4p": 1, "As 4s": 1, "La 5d": 1, "the rest": 10}, "other_spins_edge_below_the_valence_band_top_eV": 1.43, "other_spins_edge_above_the_conduction_band_bottom_eV": 1.41, "top_and_bottom_have_opposite_spins": false}, "ground_state": {"method": "r²SCAN+U", "program": "our DFT code", "energy_above_hull_meV_per_atom": 0, "magnetic_order": "ferromagnetic"}, "notes_on_the_results": {"notes": ["The remaining notes are on the crystal's structure and ground state.", "The electrons with a U may settle in several states, and this is the lowest that a search found in this cell."]}, "run_times": {"this_property": ["Our DFT code, r²SCAN+U single point with density of states (50 atoms, 36 k-points, 324-point k-mesh for the density of states, spin-polarised): 2.6 min on 16 vCPUs (AMD EPYC)."]}}